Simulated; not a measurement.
{"formula": "HfNi4Zn", "space_group": "F-43m", "property": "plasma frequency and Fermi velocity", "method": {"name": "r²SCAN", "program": "The DFT code and BoltzTraP2 26.3.1", "known_error": "In our tests on 28 metals, its plasma frequencies missed the measured ones by 13% in the median and were mostly too high, most of all in the magnets Fe and FeSn, at 1.7 and 2.6 times the measured."}, "notes": ["BoltzTraP2 interpolated the bands from 104 irreducible k-points. The sums over the Fermi surface are at 300 K, without spin–orbit coupling. The plasma frequency is Drude's, unscreened. All electrons are taken to have one mean free path λ, which isn't calculated. Correlations that make electrons heavier are left out."], "structure": {"cell": {"a": 6.685}, "sites": [["Hf", "4a", 0, 0, 0], ["Ni", "16e", 0.6242, 0.6242, 0.6242], ["Zn", "4c", 0.25, 0.25, 0.25]], "relaxed_in": "r²SCAN", "starting_structure": "a calculated one from the Alexandria database"}, "values": {"plasma_frequency_eV": 3.52, "rms_fermi_velocity_1e5_m_per_s": 2.88, "resistivity_times_mean_free_path_1e-16_ohm_m2": 12.1}, "ground_state": {"method": "r²SCAN", "program": "dft", "energy_above_hull_meV_per_atom": 21, "magnetic_order": "none"}, "notes_on_the_results": {"notes": ["On their own k-mesh, these sums have 0.71 states per eV and atom at the Fermi level."]}, "run_times": {"this_property": ["r²SCAN single point with band energies, 3 runs (6 atoms, 9×9×9 k-mesh): from 11 s (bands at 45 k-points) to 32 s (bands at 320 k-points) on 4 vCPUs (AMD EPYC), summing to 57 s.", "BoltzTraP2, band interpolation and Boltzmann transport, 2 runs (6 atoms, 6 bands): 4 s (45 irreducible k-points) and 5 s (104 irreducible k-points) on 4 vCPUs (AMD EPYC).", "Together these used 4.4 vCPU-minutes."]}}